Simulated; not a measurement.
{"material": "amorphous Zr₆₂Nb₃₈ oxide", "family": "optical oxide films and glasses", "design": {"base": "Zr", "second": "Nb", "second_percent": 38, "third": null, "third_percent": 0, "fourth": null, "fourth_percent": 0}, "nominal_atomic_percent": {"Nb": 11.91, "O": 68.65, "Zr": 19.44}, "method": "One cell of this glass, which learned potentials quenched from the melt and DFT then relaxed. One cell's values scatter about the glass's. Springs kept the hot anions from pairing. So fast a quench leaves more disorder than a real glass has, and the composition may really crystallise or unmix. VASP then calculated the cells in r²SCAN+rVV10 at one k-point, without spin. A cell counts as relaxed if no force is over 0.15 eV/Å. A learned potential proposes how the ions follow a strain or a field, and directions in which it slides are pinned. That can leave one cell's modulus a fifth too high. The moduli are Voigt's averages, an upper bound. Neighbours are counted within 1.32 times the cation's usual distance to its three nearest anions, and their means are over the cations. The mean bond length averages each kind of bond's median. The formation energy is from the elements' crystals and molecules, whose runs had their own cutoff and k-meshes, with no correction. The electrons' responses are plain r²SCAN's. The spectrum is of independent electrons on a finer mesh, with the empty bands raised by HSE06's shift. Tauc's line is fitted where α is 30,000 to 200,000 per cm, and no gap is given where it ends well below the cells' lowest transitions. The index is at 633 nm, from ε∞ in a finite field, with that spectrum's dispersion.", "check_against_measurements": {"summary": "Against measurements on dense films and bulk glasses of oxides and oxynitrides, this method's mean error, and its root-mean-square error in a change, were: density 1% low and 5% (45 cases); Young's modulus 18% low and 21% (29 cases); index 1% high and 3% (34 cases); dielectric constant κ 3% low and 37% (76 cases); Tauc gap 13% low and 23% (31 cases, and 1 with no value). Over amorphous materials of all sorts, they were 1% high and 2% for 50 bond lengths, and 1% high and 13% for 53 coordination numbers. No formation energy or thermal conductivity was compared.", "properties": {"density": {"bar": "met", "least_change_taken_as_resolved": "12%"}, "Young's modulus": {"bar": "missed, with an error in a change of 21% (23% among films), against a bar of 11% and 64% for predicting no change", "least_change_taken_as_resolved": "26%"}, "refractive index": {"bar": "missed, with an error in a change of 4.1% among films, against a bar of 3.5% and 19% for predicting no change", "least_change_taken_as_resolved": "7%"}, "dielectric constant κ": {"bar": "missed, with an error in a change of 37% (45% among films), against a bar of 15% and 90% for predicting no change", "least_change_taken_as_resolved": "57%"}, "Tauc gap": {"bar": "missed, with an error in a change of 23%, against a bar of 9% and 39% for predicting no change", "least_change_taken_as_resolved": "26%"}, "mean bond length": {"bar": "missed, with an error in a change of 2.7% among films, against a bar of 2% and 22% for predicting no change", "least_change_taken_as_resolved": "4%"}, "mean coordination number": {"bar": "missed, with an error in a change of 13% (15% among films), against a bar of 10% and 69% for predicting no change", "least_change_taken_as_resolved": "17%"}}}, "known_limit": "In the comparison with measurements, five of nine films with much La or Zr had a calculated κ of 1.6 to 1.8 times the measured one, though two of LaLuO₃ had a third too little. So a rise in κ that comes from adding either may not be real.", "atoms_in_the_cell": {"Nb": 12, "O": 70, "Zr": 20}, "density_g_per_cm3": 4.643, "youngs_modulus_gpa": 94.237, "mean_coordination": 5.969, "mean_bond_length_angstrom": 2.06, "formation_energy_ev_per_atom": -3.314, "static_dielectric_constant": 18.221, "refractive_index": 2.099, "tauc_gap_ev": 4.628, "bulk_modulus_gpa": 83.601, "shear_modulus_gpa": 35.91, "electronic_dielectric_constant": 4.23, "hse06_gap_between_levels_at_gamma_ev": 4.523, "failures": [], "structure_from_the_learned_potential": {"cubic_cell_side_angstrom": 11.316, "positions_angstrom": {"Nb": [[5.736, 2.753, 8.907], [9.155, 11.223, 4.149], [10.404, 5.174, 1.566], [2.188, 3.834, 2.251], [8.627, 5.96, 4.96], [9.743, 6.335, 7.824], [2.602, 8.922, 5.969], [1.47, 4.268, 8.118], [7.599, 0.088, 9.063], [3.912, 7.925, 9.063], [4.264, 2.311, 5.551], [3.149, 7.297, 2.768]], "O": [[3.607, 7.753, 7.198], [7.204, 7.305, 10.83], [0.95, 10.0, 0.234], [4.969, 9.449, 8.647], [5.632, 6.867, 2.834], [1.22, 2.476, 8.496], [3.888, 0.338, 0.922], [0.917, 8.709, 6.545], [0.73, 5.1, 2.752], [0.576, 0.153, 6.295], [1.274, 2.963, 3.934], [2.628, 10.375, 4.658], [2.149, 7.782, 9.636], [10.498, 6.051, 5.959], [5.381, 9.536, 5.082], [10.985, 6.834, 0.723], [3.626, 6.724, 0.889], [9.896, 5.873, 3.537], [6.555, 9.041, 1.515], [6.448, 4.459, 9.07], [9.187, 9.55, 0.572], [3.633, 1.492, 3.831], [4.123, 3.582, 1.712], [11.311, 5.323, 8.502], [9.792, 8.121, 7.66], [8.205, 5.77, 6.88], [9.652, 3.715, 5.018], [7.34, 4.796, 4.139], [1.92, 11.304, 2.491], [8.783, 0.539, 10.836], [1.758, 2.329, 1.331], [2.085, 4.762, 0.581], [7.753, 7.547, 4.614], [9.391, 10.706, 8.683], [2.782, 7.6, 4.636], [2.909, 4.822, 9.154], [4.26, 8.966, 10.95], [8.686, 5.9, 1.067], [1.619, 7.962, 2.071], [4.735, 2.926, 10.562], [8.601, 1.102, 2.109], [4.242, 8.914, 2.658], [8.079, 3.31, 11.18], [9.504, 10.163, 5.595], [11.218, 1.058, 11.227], [5.43, 0.622, 8.708], [4.884, 3.833, 4.699], [10.718, 4.002, 0.205], [10.853, 0.544, 3.734], [8.061, 10.005, 3.175], [4.81, 6.544, 9.907], [1.464, 4.508, 6.278], [2.848, 0.322, 9.881], [5.481, 0.984, 5.83], [3.353, 5.382, 3.183], [7.496, 1.974, 8.688], [9.038, 6.1, 9.627], [4.623, 2.975, 7.447], [6.545, 3.074, 2.498], [7.258, 10.541, 7.425], [5.812, 5.293, 0.675], [6.269, 0.896, 11.286], [8.168, 1.301, 4.833], [5.826, 0.236, 2.514], [6.877, 10.154, 10.307], [9.688, 3.416, 2.347], [10.753, 8.469, 10.171], [2.533, 1.749, 6.164], [0.537, 10.702, 8.785], [3.228, 10.506, 7.14]], "Zr": [[3.863, 4.879, 11.013], [5.38, 10.546, 6.857], [7.449, 5.109, 10.696], [5.523, 7.561, 0.588], [8.274, 2.921, 3.658], [5.434, 4.804, 2.983], [9.193, 7.627, 11.197], [1.897, 0.593, 7.941], [6.427, 8.695, 3.583], [7.569, 10.823, 1.093], [10.7, 9.957, 7.201], [9.578, 2.237, 0.571], [5.335, 1.887, 1.37], [1.831, 0.509, 0.488], [4.753, 10.868, 10.347], [0.078, 4.588, 4.713], [3.859, 10.9, 2.987], [1.432, 0.883, 4.459], [10.472, 10.583, 10.472], [1.147, 8.056, 0.022]]}}, "structure_relaxed_by_dft": {"cubic_cell_side_angstrom": 11.323, "positions_angstrom": {"Nb": [[5.726, 2.752, 8.921], [9.172, 11.233, 4.13], [10.439, 5.165, 1.567], [2.198, 3.802, 2.3], [8.618, 5.95, 4.949], [9.723, 6.324, 7.824], [2.591, 8.941, 5.993], [1.454, 4.264, 8.129], [7.624, 0.102, 9.096], [3.941, 7.935, 9.049], [4.249, 2.335, 5.581], [3.122, 7.325, 2.786]], "O": [[3.679, 7.799, 7.172], [7.211, 7.3, 10.932], [1.009, 9.975, 0.229], [5.007, 9.476, 8.656], [5.615, 6.89, 2.788], [1.217, 2.474, 8.513], [3.914, 0.342, 0.924], [0.91, 8.675, 6.576], [0.745, 5.091, 2.784], [0.605, 0.113, 6.305], [1.278, 2.965, 3.963], [2.643, 10.377, 4.664], [2.181, 7.837, 9.605], [10.484, 6.06, 5.963], [5.4, 9.625, 5.019], [11.031, 6.812, 0.726], [3.498, 6.805, 0.829], [9.912, 5.871, 3.528], [6.525, 9.084, 1.493], [6.458, 4.45, 9.077], [9.183, 9.535, 0.548], [3.615, 1.501, 3.862], [4.112, 3.554, 1.742], [11.268, 5.274, 8.498], [9.794, 8.113, 7.678], [8.182, 5.785, 6.865], [9.6, 3.751, 5.023], [7.336, 4.808, 4.091], [1.95, 11.305, 2.507], [8.808, 0.539, 10.836], [1.747, 2.316, 1.366], [2.062, 4.743, 0.619], [7.755, 7.534, 4.561], [9.4, 10.675, 8.717], [2.814, 7.622, 4.647], [2.88, 4.86, 9.178], [4.263, 8.978, 10.925], [8.719, 5.866, 1.062], [1.573, 7.985, 2.129], [4.722, 2.944, 10.578], [8.633, 1.091, 2.118], [4.23, 8.929, 2.618], [8.063, 3.321, 11.227], [9.514, 10.192, 5.594], [11.238, 1.022, 11.27], [5.43, 0.639, 8.708], [4.878, 3.828, 4.679], [10.737, 3.982, 0.199], [10.872, 0.547, 3.742], [8.088, 10.0, 3.149], [4.828, 6.554, 9.924], [1.462, 4.507, 6.292], [2.853, 0.323, 9.886], [5.467, 1.01, 5.861], [3.373, 5.41, 3.146], [7.502, 1.982, 8.712], [8.995, 6.108, 9.627], [4.592, 3.003, 7.474], [6.561, 3.086, 2.451], [7.278, 10.587, 7.432], [5.75, 5.304, 0.685], [6.293, 0.897, 11.243], [8.177, 1.3, 4.821], [5.854, 0.268, 2.502], [6.891, 10.152, 10.304], [9.717, 3.41, 2.356], [10.813, 8.447, 10.192], [2.529, 1.739, 6.192], [0.531, 10.71, 8.796], [3.238, 10.489, 7.158]], "Zr": [[3.81, 4.9, 11.028], [5.406, 10.553, 6.862], [7.418, 5.122, 10.723], [5.479, 7.581, 0.592], [8.265, 2.915, 3.637], [5.443, 4.817, 2.968], [9.232, 7.601, 11.201], [1.907, 0.592, 7.964], [6.441, 8.72, 3.547], [7.588, 10.823, 1.085], [10.701, 9.95, 7.209], [9.595, 2.235, 0.567], [5.356, 1.908, 1.32], [1.841, 0.495, 0.51], [4.759, 10.883, 10.343], [0.05, 4.595, 4.724], [3.905, 10.927, 3.008], [1.446, 0.862, 4.472], [10.51, 10.554, 10.488], [1.228, 8.019, 0.052]]}}, "run_times": ["melt and quench on the learned potential PET-MAD-S 1.6 (99 atoms): 7,568 s on 4 vCPUs (AMD EPYC).", "r²SCAN+rVV10 relaxation in VASP, 6 runs (99 to 102 atoms): 225 to 1,667 s each on 16 vCPUs (AMD EPYC, Intel Xeon).", "r²SCAN response to a field in VASP, 4 runs (99 to 102 atoms): 1,734 to 5,115 s each on 16 vCPUs (AMD EPYC, Intel Xeon).", "r²SCAN+rVV10 force constants in VASP, 4 runs (99 to 102 atoms): 454 to 803 s each on 16 vCPUs (AMD EPYC).", "r²SCAN+rVV10 elastic constants in VASP, 6 runs (99 to 102 atoms): 797 to 1,280 s each on 16 vCPUs (AMD EPYC, Intel Xeon).", "HSE06 levels in VASP, 4 runs (99 to 102 atoms): 260 to 459 s each on 16 vCPUs (AMD EPYC, Intel Xeon).", "r²SCAN optical spectrum in VASP, 4 runs (99 to 102 atoms): 597 to 1,037 s each on 16 vCPUs (AMD EPYC, Intel Xeon).", "melt and quench on the learned potential PET-MAD-S 1.6 (with VASP's single points, to correct its pressure), 5 runs (99 to 102 atoms): 5,696 to 11,349 s each on 4 vCPUs (AMD EPYC).", "r²SCAN response to a field in VASP (again, by damped steps, as the Born charges had missed their sum rule) (102 atoms): 5,321 s on 16 vCPUs (AMD EPYC)."]}